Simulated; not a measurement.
{"material": "amorphous AlPrO₃ on GaN", "family": "amorphous insulators on GaN and silicon carbide", "design": {"channel": "GaN", "host": "Al", "guest": "Pr", "share": 0.5, "nitrogen": 0}, "what": "one periodic stack of amorphous AlPrO₃ and GaN(0001), with two interfaces", "formula": "Al22Ga120Pr22H18N120O75", "method": "Quenched from the melt with the learned potential PET-MAD, and partly relaxed in r²SCAN (our DFT code) with the channel's inner planes held. The barriers use this stack's line-up, HSE06 edges for the channel, and dielectric-dependent PBE0 edges for the vibrating glass. The channel is two mirrored halves, whose backs are capped with hydrogen and face each other across a gap.", "check_against_measurements": {"summary": "Barriers for holes were compared with 18 photoemission values from three groups, mostly of simple oxides on GaN. A change of insulator within one group's values was 0.63 eV off, against 1.03 eV for predicting no change, but among the metal oxides alone it was hardly better than predicting no change. Barriers for electrons failed the same check (1.6 eV off, no better than no change), and oxynitrides, the interface's own dipole and the other properties are unchecked.", "properties": {"barrier for holes": {"bar": "missed, with an error in a change of 0.63 eV, where 0.5 was allowed and predicting no change gives 1.03", "least_change_taken_as_resolved": "0.65 eV"}}, "failed": {"barrier for electrons": "an error in a change of 1.63 eV, against a bar of 0.50 and 1.60 for predicting no change"}}, "known_limit": "Against 12 measured cases on GaN and SiC, ten of this method's conduction edges were within about 0.8 eV, as often high as low. MgO's was about 3 eV too low, and that of an oxide of Al and Ti 1.5 eV too high. So a change in the barrier for electrons between insulators was no better than predicting none. Where our DFT code holds a lanthanide's 4f shell in the core, it uses pslibrary's PAW files with an added f projector. That projector was set by agreement with VASP, so a repeat in VASP isn't wholly independent.", "caveats": ["The learned potential treated Pr as La. DFT has Pr with its 4f shell in the core, so the edges leave out any 4f levels.", "By our own rule, a cell is partly crystallised if its cations' strongest Bragg peak is over half a perfect crystal's. Glassy ones have 0.15 to 0.4 of it, and some lie between.", "The hybrid's gaps of these glasses can miss those of real films by about 2 eV either way. Silica's is 9.9 eV against a measured 8.9 (Afanas'ev and Stesmans, 2000), and MgO's barriers on GaN are 2.3 eV for holes and 0.1 for electrons, against a measured 1.2 and 2.8 (Supardan and colleagues, 2019)."], "against_photoemission": "This very pair wasn't compared. In the check's Al₂O₃ on GaN, the insulator's conduction edge over the channel's valence edge is 0.13 eV above the median of 3 series of measurements (whose values span 0.8 eV), and the barrier for holes is within 0.1 eV of the median of 2 series of measurements (whose values span 0.8 eV). In the check's Al₀.₆₄Ti₀.₃₆O₁.₆₈ on GaN, the insulator's conduction edge over the channel's valence edge is 1.55 eV above one group's measured value, and the barrier for holes is 0.66 eV above one group's measured value. This design may miss by another amount.", "quench_ps": 13.8, "partly_crystallised": false, "strongest_bragg_peak_of_the_cations": 0.172, "barriers_ev": {"electrons": 1.673, "holes": 1.145}, "r2scan_gap_at_one_k_point_ev": 2.248, "largest_force_left_ev_angstrom": 0.041, "structure_from_learned_potential": {"lattice_angstrom": [[9.567, 5.524, 0.0], [-9.567, 5.524, 0.0], [0.0, 0.0, 46.869]], "sites_fractional": [["Ga", 0.0017, 0.5027, 0.5908], ["Ga", 0.1676, 0.8373, 0.5993], ["Ga", 0.0031, 0.0033, 0.598], ["Ga", 0.1713, 0.3368, 0.6009], ["Ga", 0.3405, 0.6763, 0.5993], ["Ga", 0.3359, 0.1696, 0.5975], ["Ga", 0.5026, 0.5056, 0.597], ["Ga", 0.6668, 0.8367, 0.598], ["Ga", 0.5021, 0.003, 0.5978], ["Ga", 0.6658, 0.338, 0.602], ["Ga", 0.8373, 0.6745, 0.5966], ["Ga", 0.8355, 0.1693, 0.5995], ["N", 0.1689, 0.6712, 0.5854], ["N", 0.3336, 0.0005, 0.5843], ["N", 0.1689, 0.1711, 0.5851], ["N", 0.3339, 0.5045, 0.5853], ["N", 0.5035, 0.8392, 0.5838], ["N", 0.503, 0.337, 0.5851], ["N", 0.67, 0.6724, 0.5838], ["N", 0.8363, 0.0044, 0.5844], ["N", 0.6705, 0.1746, 0.5866], ["N", 0.8331, 0.5016, 0.5851], ["N", 0.0046, 0.8379, 0.5844], ["N", 0.0035, 0.3358, 0.5856], ["Ga", 0.1694, 0.6696, 0.5426], ["Ga", 0.3334, 0.0, 0.5431], ["Ga", 0.167, 0.1673, 0.5434], ["Ga", 0.333, 0.5003, 0.5436], ["Ga", 0.5008, 0.8342, 0.5428], ["Ga", 0.5006, 0.3336, 0.5434], ["Ga", 0.6667, 0.6678, 0.5426], ["Ga", 0.8335, 0.0001, 0.5432], ["Ga", 0.6673, 0.1681, 0.5441], ["Ga", 0.8307, 0.4993, 0.5425], ["Ga", 0.0012, 0.8345, 0.5429], ["Ga", 0.0006, 0.3311, 0.5428], ["N", 0.0, 0.5, 0.5296], ["N", 0.1667, 0.8333, 0.5296], ["N", 0.0, 0.0, 0.5296], ["N", 0.1667, 0.3333, 0.5296], ["N", 0.3333, 0.6667, 0.5296], ["N", 0.3333, 0.1667, 0.5296], ["N", 0.5, 0.5, 0.5296], ["N", 0.6667, 0.8333, 0.5296], ["N", 0.5, 0.0, 0.5296], ["N", 0.6667, 0.3333, 0.5296], ["N", 0.8333, 0.6667, 0.5296], ["N", 0.8333, 0.1667, 0.5296], ["Ga", 0.0, 0.5, 0.4878], ["Ga", 0.1667, 0.8333, 0.4878], ["Ga", 0.0, 0.0, 0.4878], ["Ga", 0.1667, 0.3333, 0.4878], ["Ga", 0.3333, 0.6667, 0.4878], ["Ga", 0.3333, 0.1667, 0.4878], ["Ga", 0.5, 0.5, 0.4878], ["Ga", 0.6667, 0.8333, 0.4878], ["Ga", 0.5, 0.0, 0.4878], ["Ga", 0.6667, 0.3333, 0.4878], ["Ga", 0.8333, 0.6667, 0.4878], ["Ga", 0.8333, 0.1667, 0.4878], ["N", 0.1667, 0.6667, 0.4742], ["N", 0.3333, 1.0, 0.4742], ["N", 0.1667, 0.1667, 0.4742], ["N", 0.3333, 0.5, 0.4742], ["N", 0.5, 0.8333, 0.4742], ["N", 0.5, 0.3333, 0.4742], ["N", 0.6667, 0.6667, 0.4742], ["N", 0.8333, 1.0, 0.4742], ["N", 0.6667, 0.1667, 0.4742], ["N", 0.8333, 0.5, 0.4742], ["N", 0.0, 0.8333, 0.4742], ["N", 1.0, 0.3333, 0.4742], ["Ga", 0.1667, 0.6667, 0.4324], ["Ga", 0.3333, 1.0, 0.4324], ["Ga", 0.1667, 0.1667, 0.4324], ["Ga", 0.3333, 0.5, 0.4324], ["Ga", 0.5, 0.8333, 0.4324], ["Ga", 0.5, 0.3333, 0.4324], ["Ga", 0.6667, 0.6667, 0.4324], ["Ga", 0.8333, 1.0, 0.4324], ["Ga", 0.6667, 0.1667, 0.4324], ["Ga", 0.8333, 0.5, 0.4324], ["Ga", 0.0, 0.8333, 0.4324], ["Ga", 1.0, 0.3333, 0.4324], ["N", 0.0, 0.5, 0.4187], ["N", 0.1667, 0.8333, 0.4187], ["N", 0.0, 0.0, 0.4187], ["N", 0.1667, 0.3333, 0.4187], ["N", 0.3333, 0.6667, 0.4187], ["N", 0.3333, 0.1667, 0.4187], ["N", 0.5, 0.5, 0.4187], ["N", 0.6667, 0.8333, 0.4187], ["N", 0.5, 0.0, 0.4187], ["N", 0.6667, 0.3333, 0.4187], ["N", 0.8333, 0.6667, 0.4187], ["N", 0.8333, 0.1667, 0.4187], ["Ga", 0.0, 0.5, 0.377], ["Ga", 0.1667, 0.8333, 0.377], ["Ga", 0.0, 0.0, 0.377], ["Ga", 0.1667, 0.3333, 0.377], ["Ga", 0.3333, 0.6667, 0.377], ["Ga", 0.3333, 0.1667, 0.377], ["Ga", 0.5, 0.5, 0.377], ["Ga", 0.6667, 0.8333, 0.377], ["Ga", 0.5, 0.0, 0.377], ["Ga", 0.6667, 0.3333, 0.377], ["Ga", 0.8333, 0.6667, 0.377], ["Ga", 0.8333, 0.1667, 0.377], ["N", 0.1667, 0.6667, 0.3633], ["N", 0.3333, 1.0, 0.3633], ["N", 0.1667, 0.1667, 0.3633], ["N", 0.3333, 0.5, 0.3633], ["N", 0.5, 0.8333, 0.3633], ["N", 0.5, 0.3333, 0.3633], ["N", 0.6667, 0.6667, 0.3633], ["N", 0.8333, 1.0, 0.3633], ["N", 0.6667, 0.1667, 0.3633], ["N", 0.8333, 0.5, 0.3633], ["N", 0.0, 0.8333, 0.3633], ["N", 1.0, 0.3333, 0.3633], ["H", 0.3333, 1.0, 0.3416], ["H", 0.1667, 0.1667, 0.3416], ["H", 0.3333, 0.5, 0.3416], ["H", 0.5, 0.8333, 0.3416], ["H", 0.6667, 0.6667, 0.3416], ["H", 0.6667, 0.1667, 0.3416], ["H", 0.8333, 0.5, 0.3416], ["H", 0.0, 0.8333, 0.3416], ["H", 1.0, 0.3333, 0.3416], ["Ga", 0.0011, 0.5029, 0.0024], ["Ga", 0.16, 0.8273, 0.0009], ["Ga", 0.9982, 0.9998, 0.9993], ["Ga", 0.1695, 0.3419, 1.0], ["Ga", 0.3315, 0.6709, 0.0029], ["Ga", 0.3363, 0.1676, 0.0006], ["Ga", 0.4961, 0.5026, 0.9994], ["Ga", 0.6627, 0.8303, 1.0], ["Ga", 0.4958, 0.9981, 0.9988], ["Ga", 0.6663, 0.3334, 0.0003], ["Ga", 0.8223, 0.6628, 0.9988], ["Ga", 0.8315, 0.163, 0.999], ["N", 0.1642, 0.6661, 0.0161], ["N", 0.3289, 0.9971, 0.0133], ["N", 0.1674, 0.1698, 0.0122], ["N", 0.3334, 0.5035, 0.0148], ["N", 0.5002, 0.8369, 0.014], ["N", 0.5011, 0.3372, 0.013], ["N", 0.6612, 0.665, 0.0144], ["N", 0.8313, 0.9983, 0.0129], ["N", 0.6639, 0.1645, 0.013], ["N", 0.8318, 0.5018, 0.0135], ["N", 0.9927, 0.8306, 0.0129], ["N", 0.9981, 0.3317, 0.0135], ["Ga", 0.1664, 0.6667, 0.0567], ["Ga", 0.3331, 0.9993, 0.0552], ["Ga", 0.1667, 0.1671, 0.0548], ["Ga", 0.3337, 0.5002, 0.0559], ["Ga", 0.5008, 0.8345, 0.0555], ["Ga", 0.5006, 0.3345, 0.0552], ["Ga", 0.6661, 0.6664, 0.0555], ["Ga", 0.8331, 0.9998, 0.055], ["Ga", 0.6663, 0.166, 0.0549], ["Ga", 0.833, 0.5008, 0.0554], ["Ga", 0.9986, 0.8327, 0.0549], ["Ga", 0.9998, 0.3326, 0.0553], ["N", 0.0, 0.5, 0.0691], ["N", 0.1667, 0.8333, 0.0691], ["N", 0.0, 0.0, 0.0691], ["N", 0.1667, 0.3333, 0.0691], ["N", 0.3333, 0.6667, 0.0691], ["N", 0.3333, 0.1667, 0.0691], ["N", 0.5, 0.5, 0.0691], ["N", 0.6667, 0.8333, 0.0691], ["N", 0.5, 0.0, 0.0691], ["N", 0.6667, 0.3333, 0.0691], ["N", 0.8333, 0.6667, 0.0691], ["N", 0.8333, 0.1667, 0.0691], ["Ga", 0.0, 0.5, 0.1108], ["Ga", 0.1667, 0.8333, 0.1108], ["Ga", 0.0, 0.0, 0.1108], ["Ga", 0.1667, 0.3333, 0.1108], ["Ga", 0.3333, 0.6667, 0.1108], ["Ga", 0.3333, 0.1667, 0.1108], ["Ga", 0.5, 0.5, 0.1108], ["Ga", 0.6667, 0.8333, 0.1108], ["Ga", 0.5, 0.0, 0.1108], ["Ga", 0.6667, 0.3333, 0.1108], ["Ga", 0.8333, 0.6667, 0.1108], ["Ga", 0.8333, 0.1667, 0.1108], ["N", 0.1667, 0.6667, 0.1245], ["N", 0.3333, 1.0, 0.1245], ["N", 0.1667, 0.1667, 0.1245], ["N", 0.3333, 0.5, 0.1245], ["N", 0.5, 0.8333, 0.1245], ["N", 0.5, 0.3333, 0.1245], ["N", 0.6667, 0.6667, 0.1245], ["N", 0.8333, 1.0, 0.1245], ["N", 0.6667, 0.1667, 0.1245], ["N", 0.8333, 0.5, 0.1245], ["N", 0.0, 0.8333, 0.1245], ["N", 1.0, 0.3333, 0.1245], ["Ga", 0.1667, 0.6667, 0.1662], ["Ga", 0.3333, 1.0, 0.1662], ["Ga", 0.1667, 0.1667, 0.1662], ["Ga", 0.3333, 0.5, 0.1662], ["Ga", 0.5, 0.8333, 0.1662], ["Ga", 0.5, 0.3333, 0.1662], ["Ga", 0.6667, 0.6667, 0.1662], ["Ga", 0.8333, 1.0, 0.1662], ["Ga", 0.6667, 0.1667, 0.1662], ["Ga", 0.8333, 0.5, 0.1662], ["Ga", 0.0, 0.8333, 0.1662], ["Ga", 1.0, 0.3333, 0.1662], ["N", 0.0, 0.5, 0.1799], ["N", 0.1667, 0.8333, 0.1799], ["N", 0.0, 0.0, 0.1799], ["N", 0.1667, 0.3333, 0.1799], ["N", 0.3333, 0.6667, 0.1799], ["N", 0.3333, 0.1667, 0.1799], ["N", 0.5, 0.5, 0.1799], ["N", 0.6667, 0.8333, 0.1799], ["N", 0.5, 0.0, 0.1799], ["N", 0.6667, 0.3333, 0.1799], ["N", 0.8333, 0.6667, 0.1799], ["N", 0.8333, 0.1667, 0.1799], ["Ga", 0.0, 0.5, 0.2217], ["Ga", 0.1667, 0.8333, 0.2217], ["Ga", 0.0, 0.0, 0.2217], ["Ga", 0.1667, 0.3333, 0.2217], ["Ga", 0.3333, 0.6667, 0.2217], ["Ga", 0.3333, 0.1667, 0.2217], ["Ga", 0.5, 0.5, 0.2217], ["Ga", 0.6667, 0.8333, 0.2217], ["Ga", 0.5, 0.0, 0.2217], ["Ga", 0.6667, 0.3333, 0.2217], ["Ga", 0.8333, 0.6667, 0.2217], ["Ga", 0.8333, 0.1667, 0.2217], ["N", 0.1667, 0.6667, 0.2353], ["N", 0.3333, 1.0, 0.2353], ["N", 0.1667, 0.1667, 0.2353], ["N", 0.3333, 0.5, 0.2353], ["N", 0.5, 0.8333, 0.2353], ["N", 0.5, 0.3333, 0.2353], ["N", 0.6667, 0.6667, 0.2353], ["N", 0.8333, 1.0, 0.2353], ["N", 0.6667, 0.1667, 0.2353], ["N", 0.8333, 0.5, 0.2353], ["N", 0.0, 0.8333, 0.2353], ["N", 1.0, 0.3333, 0.2353], ["H", 0.3333, 1.0, 0.2571], ["H", 0.1667, 0.1667, 0.2571], ["H", 0.3333, 0.5, 0.2571], ["H", 0.5, 0.8333, 0.2571], ["H", 0.6667, 0.6667, 0.2571], ["H", 0.6667, 0.1667, 0.2571], ["H", 0.8333, 0.5, 0.2571], ["H", 0.0, 0.8333, 0.2571], ["H", 1.0, 0.3333, 0.2571], ["O", 0.8511, 0.1603, 0.6385], ["O", 0.4844, 0.0086, 0.6368], ["Pr", 0.4888, 0.5372, 0.8185], ["Al", 0.674, 0.571, 0.7241], ["O", 0.3832, 0.3697, 0.786], ["Pr", 0.9681, 0.8085, 0.9329], ["O", 0.2021, 0.5483, 0.8054], ["O", 0.8271, 0.3668, 0.9151], ["Al", 0.4028, 0.071, 0.9395], ["O", 0.9838, 0.5233, 0.7681], ["O", 0.0185, 0.9809, 0.832], ["O", 0.9968, 0.7204, 0.8216], ["Al", 0.6578, 0.3429, 0.9251], ["O", 0.7216, 0.0863, 0.883], ["Al", 0.3316, 0.9983, 0.65], ["O", 0.0785, 0.2299, 0.7082], ["Al", 0.042, 0.8531, 0.8487], ["O", 0.839, 0.1765, 0.9593], ["Pr", 0.9604, 0.526, 0.8814], ["O", 0.684, 0.51, 0.7989], ["Pr", 0.2826, 0.8298, 0.8143], ["O", 0.338, 0.0715, 0.8045], ["O", 0.394, 0.8382, 0.8951], ["O", 0.86, 0.4467, 0.7073], ["O", 0.1722, 0.8499, 0.6394], ["O", 0.3084, 0.6685, 0.9639], ["O", 0.5128, 0.9234, 0.8307], ["Al", 0.2774, 0.3302, 0.8657], ["O", 0.838, 0.6695, 0.6358], ["O", 0.7404, 0.7791, 0.9122], ["O", 0.0052, 0.494, 0.962], ["O", 0.0537, 0.9354, 0.7], ["Pr", 0.5691, 0.2785, 0.6895], ["O", 0.0269, 0.9461, 0.7662], ["Pr", 0.8493, 0.7644, 0.7904], ["Al", 0.6609, 0.9061, 0.8253], ["Al", 0.6019, 0.4382, 0.8725], ["O", 0.2316, 0.5383, 0.7458], ["O", 0.4815, 0.5254, 0.9601], ["O", 0.6712, 0.1503, 0.6926], ["Al", 0.84, 0.9988, 0.6488], ["O", 0.0123, 0.0033, 0.9596], ["Pr", 0.5214, 0.2604, 0.7767], ["O", 0.3335, 0.1482, 0.6364], ["O", 0.3309, 0.5145, 0.8642], ["O", 0.3954, 0.7551, 0.7072], ["Al", 0.9359, 0.5652, 0.7353], ["Al", 0.6299, 0.661, 0.9405], ["O", 0.3617, 0.1749, 0.9612], ["Al", 0.1693, 0.4778, 0.8408], ["Pr", 0.3535, 0.5389, 0.6648], ["Pr", 0.1752, 0.141, 0.7982], ["O", 0.181, 0.338, 0.6399], ["O", 0.1763, 0.3076, 0.8344], ["Al", 0.2429, 0.8566, 0.8945], ["Al", 0.7557, 0.7543, 0.8757], ["O", 0.1484, 0.2202, 0.8894], ["O", 0.4639, 0.6498, 0.9167], ["Al", 0.3268, 0.642, 0.8904], ["Pr", 0.1788, 0.1574, 0.6705], ["O", 0.741, 0.8766, 0.8548], ["Al", 0.1067, 0.4645, 0.7735], ["Pr", 0.8515, 0.4535, 0.8128], ["O", 0.632, 0.4697, 0.9093], ["Pr", 0.926, 0.3024, 0.6843], ["Pr", 0.1837, 0.188, 0.9361], ["Al", 0.8191, 0.1575, 0.7817], ["O", 0.7068, 0.3712, 0.8582], ["O", 0.8042, 0.0699, 0.8144], ["O", 0.0032, 0.2765, 0.7747], ["Pr", 0.559, 0.1145, 0.8641], ["O", 0.5282, 0.5285, 0.6357], ["O", 0.6231, 0.7704, 0.7997], ["O", 0.8404, 0.6544, 0.7413], ["O", 0.5762, 0.3909, 0.7335], ["Pr", 0.5623, 0.9302, 0.6748], ["O", 0.982, 0.3791, 0.8474], ["Al", 0.2185, 0.6292, 0.7152], ["O", 0.1012, 0.696, 0.7195], ["O", 0.7424, 0.0198, 0.7559], ["O", 0.5652, 0.6363, 0.735], ["O", 0.8112, 0.9946, 0.6855], ["O", 0.989, 0.9956, 0.6376], ["O", 0.6728, 0.3783, 0.6412], ["O", 0.4312, 0.3267, 0.8594], ["O", 0.2056, 0.3742, 0.9606], ["O", 0.6479, 0.8134, 0.961], ["O", 0.727, 0.2488, 0.7877], ["O", 0.7784, 0.6536, 0.9597], ["Pr", 0.6133, 0.9319, 0.9251], ["O", 0.3782, 0.3484, 0.6889], ["Al", 0.8611, 0.3377, 0.95], ["Pr", 0.337, 0.3866, 0.735], ["O", 0.6787, 0.8644, 0.6368], ["O", 0.3508, 0.0285, 0.687], ["O", 0.3619, 0.7026, 0.6371], ["O", 0.1954, 0.6317, 0.8618], ["O", 0.4818, 0.9922, 0.9589], ["Pr", 0.5185, 0.8079, 0.7536], ["Al", 0.1532, 0.6451, 0.945], ["Al", 0.6781, 0.5394, 0.6498], ["O", 0.1029, 0.7083, 0.9122], ["O", 0.1283, 0.7774, 0.9634], ["O", 0.6511, 0.5998, 0.857], ["O", 0.2012, 0.5442, 0.9184], ["O", 0.2123, 0.9001, 0.8601], ["O", 0.9268, 0.7722, 0.8774], ["Al", 0.3347, 0.5442, 0.9446], ["O", 0.349, 0.8608, 0.7658], ["O", 0.1481, 0.5112, 0.6871], ["Pr", 0.9287, 0.0235, 0.7284], ["O", 0.7013, 0.3381, 0.9613], ["Pr", 0.9324, 0.1313, 0.8585], ["Pr", 0.9865, 0.7399, 0.6756], ["Pr", 0.2284, 0.9438, 0.7349], ["O", 0.5327, 0.1736, 0.9135], ["O", 0.2519, 0.9883, 0.9177], ["O", 0.3054, 0.1663, 0.747], ["O", 0.7052, 0.5753, 0.6864]]}, "structure_after_r2scan": {"lattice_angstrom": [[9.567, 5.524, 0.0], [-9.567, 5.524, 0.0], [0.0, 0.0, 46.869]], "sites_fractional": [["Ga", 0.0012, 0.5007, 0.5913], ["Ga", 0.1654, 0.8336, 0.5998], ["Ga", 0.0025, 0.0019, 0.5983], ["Ga", 0.1698, 0.3318, 0.601], ["Ga", 0.3407, 0.6742, 0.6005], ["Ga", 0.3344, 0.1661, 0.5983], ["Ga", 0.502, 0.5038, 0.5978], ["Ga", 0.6661, 0.8346, 0.5982], ["Ga", 0.5007, 0.0002, 0.5986], ["Ga", 0.6644, 0.3356, 0.602], ["Ga", 0.8365, 0.6722, 0.5977], ["Ga", 0.8346, 0.1673, 0.6002], ["N", 0.1691, 0.669, 0.5857], ["N", 0.3324, 0.9974, 0.5846], ["N", 0.1687, 0.1679, 0.5849], ["N", 0.3329, 0.5021, 0.5858], ["N", 0.5027, 0.8372, 0.5841], ["N", 0.5011, 0.3345, 0.5854], ["N", 0.6697, 0.6703, 0.5842], ["N", 0.8355, 0.003, 0.5846], ["N", 0.6691, 0.1719, 0.5869], ["N", 0.8323, 0.4998, 0.5852], ["N", 0.003, 0.8355, 0.5848], ["N", 0.0025, 0.3333, 0.5858], ["Ga", 0.1696, 0.6695, 0.543], ["Ga", 0.3333, 0.9997, 0.5434], ["Ga", 0.1671, 0.1669, 0.5436], ["Ga", 0.333, 0.5002, 0.5441], ["Ga", 0.5006, 0.8341, 0.5432], ["Ga", 0.5001, 0.3333, 0.5437], ["Ga", 0.6668, 0.6676, 0.543], ["Ga", 0.8334, 0.0001, 0.5435], ["Ga", 0.667, 0.1677, 0.5444], ["Ga", 0.8307, 0.4994, 0.5429], ["Ga", 0.0009, 0.8342, 0.5433], ["Ga", 0.0005, 0.3308, 0.5431], ["N", 0.0, 0.5, 0.5296], ["N", 0.1667, 0.8333, 0.5296], ["N", 0.0, 0.0, 0.5296], ["N", 0.1667, 0.3333, 0.5296], ["N", 0.3333, 0.6667, 0.5296], ["N", 0.3333, 0.1667, 0.5296], ["N", 0.5, 0.5, 0.5296], ["N", 0.6667, 0.8333, 0.5296], ["N", 0.5, 0.0, 0.5296], ["N", 0.6667, 0.3333, 0.5296], ["N", 0.8333, 0.6667, 0.5296], ["N", 0.8333, 0.1667, 0.5296], ["Ga", 0.0, 0.5, 0.4878], ["Ga", 0.1667, 0.8333, 0.4878], ["Ga", 0.0, 0.0, 0.4878], ["Ga", 0.1667, 0.3333, 0.4878], ["Ga", 0.3333, 0.6667, 0.4878], ["Ga", 0.3333, 0.1667, 0.4878], ["Ga", 0.5, 0.5, 0.4878], ["Ga", 0.6667, 0.8333, 0.4878], ["Ga", 0.5, 0.0, 0.4878], ["Ga", 0.6667, 0.3333, 0.4878], ["Ga", 0.8333, 0.6667, 0.4878], ["Ga", 0.8333, 0.1667, 0.4878], ["N", 0.1667, 0.6667, 0.4742], ["N", 0.3333, 1.0, 0.4742], ["N", 0.1667, 0.1667, 0.4742], ["N", 0.3333, 0.5, 0.4742], ["N", 0.5, 0.8333, 0.4742], ["N", 0.5, 0.3333, 0.4742], ["N", 0.6667, 0.6667, 0.4742], ["N", 0.8333, 1.0, 0.4742], ["N", 0.6667, 0.1667, 0.4742], ["N", 0.8333, 0.5, 0.4742], ["N", 0.0, 0.8333, 0.4742], ["N", 1.0, 0.3333, 0.4742], ["Ga", 0.1667, 0.6667, 0.4324], ["Ga", 0.3333, 1.0, 0.4324], ["Ga", 0.1667, 0.1667, 0.4324], ["Ga", 0.3333, 0.5, 0.4324], ["Ga", 0.5, 0.8333, 0.4324], ["Ga", 0.5, 0.3333, 0.4324], ["Ga", 0.6667, 0.6667, 0.4324], ["Ga", 0.8333, 1.0, 0.4324], ["Ga", 0.6667, 0.1667, 0.4324], ["Ga", 0.8333, 0.5, 0.4324], ["Ga", 0.0, 0.8333, 0.4324], ["Ga", 1.0, 0.3333, 0.4324], ["N", 0.0, 0.5, 0.4187], ["N", 0.1667, 0.8333, 0.4187], ["N", 0.0, 0.0, 0.4187], ["N", 0.1667, 0.3333, 0.4187], ["N", 0.3333, 0.6667, 0.4187], ["N", 0.3333, 0.1667, 0.4187], ["N", 0.5, 0.5, 0.4187], ["N", 0.6667, 0.8333, 0.4187], ["N", 0.5, 0.0, 0.4187], ["N", 0.6667, 0.3333, 0.4187], ["N", 0.8333, 0.6667, 0.4187], ["N", 0.8333, 0.1667, 0.4187], ["Ga", 0.0, 0.5, 0.377], ["Ga", 0.1667, 0.8333, 0.377], ["Ga", 0.0, 0.0, 0.377], ["Ga", 0.1667, 0.3333, 0.377], ["Ga", 0.3333, 0.6667, 0.377], ["Ga", 0.3333, 0.1667, 0.377], ["Ga", 0.5, 0.5, 0.377], ["Ga", 0.6667, 0.8333, 0.377], ["Ga", 0.5, 0.0, 0.377], ["Ga", 0.6667, 0.3333, 0.377], ["Ga", 0.8333, 0.6667, 0.377], ["Ga", 0.8333, 0.1667, 0.377], ["N", 0.1667, 0.6667, 0.3633], ["N", 0.3333, 1.0, 0.3633], ["N", 0.1667, 0.1667, 0.3633], ["N", 0.3333, 0.5, 0.3633], ["N", 0.5, 0.8333, 0.3633], ["N", 0.5, 0.3333, 0.3633], ["N", 0.6667, 0.6667, 0.3633], ["N", 0.8333, 1.0, 0.3633], ["N", 0.6667, 0.1667, 0.3633], ["N", 0.8333, 0.5, 0.3633], ["N", 0.0, 0.8333, 0.3633], ["N", 1.0, 0.3333, 0.3633], ["H", 0.3333, 1.0, 0.3416], ["H", 0.1667, 0.1667, 0.3416], ["H", 0.3333, 0.5, 0.3416], ["H", 0.5, 0.8333, 0.3416], ["H", 0.6667, 0.6667, 0.3416], ["H", 0.6667, 0.1667, 0.3416], ["H", 0.8333, 0.5, 0.3416], ["H", 0.0, 0.8333, 0.3416], ["H", 1.0, 0.3333, 0.3416], ["Ga", 0.0013, 0.5004, 0.0022], ["Ga", 0.1599, 0.8244, 0.0001], ["Ga", 0.9985, 0.9965, 0.9989], ["Ga", 0.1704, 0.3393, 0.9995], ["Ga", 0.3315, 0.6686, 0.0023], ["Ga", 0.3364, 0.1649, 0.9997], ["Ga", 0.4965, 0.5013, 0.9993], ["Ga", 0.6638, 0.8302, 0.0001], ["Ga", 0.4956, 0.9952, 0.9983], ["Ga", 0.6671, 0.3307, 0.9994], ["Ga", 0.8245, 0.6615, 0.9995], ["Ga", 0.8329, 0.1612, 0.9993], ["N", 0.1646, 0.6641, 0.0158], ["N", 0.329, 0.9949, 0.013], ["N", 0.1679, 0.1674, 0.0119], ["N", 0.3337, 0.5017, 0.0146], ["N", 0.4998, 0.8346, 0.0139], ["N", 0.5016, 0.3349, 0.0123], ["N", 0.6621, 0.6639, 0.0144], ["N", 0.833, 0.9966, 0.0131], ["N", 0.6638, 0.162, 0.0128], ["N", 0.8317, 0.4986, 0.0134], ["N", 0.9944, 0.8289, 0.0131], ["N", 0.0, 0.3306, 0.0137], ["Ga", 0.1665, 0.6666, 0.0564], ["Ga", 0.333, 0.999, 0.0548], ["Ga", 0.1667, 0.1668, 0.0545], ["Ga", 0.3335, 0.5001, 0.0557], ["Ga", 0.5005, 0.8343, 0.0553], ["Ga", 0.5007, 0.3342, 0.0548], ["Ga", 0.666, 0.6663, 0.0554], ["Ga", 0.8335, 0.9996, 0.0549], ["Ga", 0.6661, 0.1656, 0.0547], ["Ga", 0.8329, 0.5002, 0.0552], ["Ga", 0.999, 0.8327, 0.0549], ["Ga", 0.0002, 0.3326, 0.0552], ["N", 0.0, 0.5, 0.0691], ["N", 0.1667, 0.8333, 0.0691], ["N", 0.0, 0.0, 0.0691], ["N", 0.1667, 0.3333, 0.0691], ["N", 0.3333, 0.6667, 0.0691], ["N", 0.3333, 0.1667, 0.0691], ["N", 0.5, 0.5, 0.0691], ["N", 0.6667, 0.8333, 0.0691], ["N", 0.5, 0.0, 0.0691], ["N", 0.6667, 0.3333, 0.0691], ["N", 0.8333, 0.6667, 0.0691], ["N", 0.8333, 0.1667, 0.0691], ["Ga", 0.0, 0.5, 0.1108], ["Ga", 0.1667, 0.8333, 0.1108], ["Ga", 0.0, 0.0, 0.1108], ["Ga", 0.1667, 0.3333, 0.1108], ["Ga", 0.3333, 0.6667, 0.1108], ["Ga", 0.3333, 0.1667, 0.1108], ["Ga", 0.5, 0.5, 0.1108], ["Ga", 0.6667, 0.8333, 0.1108], ["Ga", 0.5, 0.0, 0.1108], ["Ga", 0.6667, 0.3333, 0.1108], ["Ga", 0.8333, 0.6667, 0.1108], ["Ga", 0.8333, 0.1667, 0.1108], ["N", 0.1667, 0.6667, 0.1245], ["N", 0.3333, 1.0, 0.1245], ["N", 0.1667, 0.1667, 0.1245], ["N", 0.3333, 0.5, 0.1245], ["N", 0.5, 0.8333, 0.1245], ["N", 0.5, 0.3333, 0.1245], ["N", 0.6667, 0.6667, 0.1245], ["N", 0.8333, 1.0, 0.1245], ["N", 0.6667, 0.1667, 0.1245], ["N", 0.8333, 0.5, 0.1245], ["N", 0.0, 0.8333, 0.1245], ["N", 1.0, 0.3333, 0.1245], ["Ga", 0.1667, 0.6667, 0.1662], ["Ga", 0.3333, 1.0, 0.1662], ["Ga", 0.1667, 0.1667, 0.1662], ["Ga", 0.3333, 0.5, 0.1662], ["Ga", 0.5, 0.8333, 0.1662], ["Ga", 0.5, 0.3333, 0.1662], ["Ga", 0.6667, 0.6667, 0.1662], ["Ga", 0.8333, 1.0, 0.1662], ["Ga", 0.6667, 0.1667, 0.1662], ["Ga", 0.8333, 0.5, 0.1662], ["Ga", 0.0, 0.8333, 0.1662], ["Ga", 1.0, 0.3333, 0.1662], ["N", 0.0, 0.5, 0.1799], ["N", 0.1667, 0.8333, 0.1799], ["N", 0.0, 0.0, 0.1799], ["N", 0.1667, 0.3333, 0.1799], ["N", 0.3333, 0.6667, 0.1799], ["N", 0.3333, 0.1667, 0.1799], ["N", 0.5, 0.5, 0.1799], ["N", 0.6667, 0.8333, 0.1799], ["N", 0.5, 0.0, 0.1799], ["N", 0.6667, 0.3333, 0.1799], ["N", 0.8333, 0.6667, 0.1799], ["N", 0.8333, 0.1667, 0.1799], ["Ga", 0.0, 0.5, 0.2217], ["Ga", 0.1667, 0.8333, 0.2217], ["Ga", 0.0, 0.0, 0.2217], ["Ga", 0.1667, 0.3333, 0.2217], ["Ga", 0.3333, 0.6667, 0.2217], ["Ga", 0.3333, 0.1667, 0.2217], ["Ga", 0.5, 0.5, 0.2217], ["Ga", 0.6667, 0.8333, 0.2217], ["Ga", 0.5, 0.0, 0.2217], ["Ga", 0.6667, 0.3333, 0.2217], ["Ga", 0.8333, 0.6667, 0.2217], ["Ga", 0.8333, 0.1667, 0.2217], ["N", 0.1667, 0.6667, 0.2353], ["N", 0.3333, 1.0, 0.2353], ["N", 0.1667, 0.1667, 0.2353], ["N", 0.3333, 0.5, 0.2353], ["N", 0.5, 0.8333, 0.2353], ["N", 0.5, 0.3333, 0.2353], ["N", 0.6667, 0.6667, 0.2353], ["N", 0.8333, 1.0, 0.2353], ["N", 0.6667, 0.1667, 0.2353], ["N", 0.8333, 0.5, 0.2353], ["N", 0.0, 0.8333, 0.2353], ["N", 1.0, 0.3333, 0.2353], ["H", 0.3333, 1.0, 0.2571], ["H", 0.1667, 0.1667, 0.2571], ["H", 0.3333, 0.5, 0.2571], ["H", 0.5, 0.8333, 0.2571], ["H", 0.6667, 0.6667, 0.2571], ["H", 0.6667, 0.1667, 0.2571], ["H", 0.8333, 0.5, 0.2571], ["H", 0.0, 0.8333, 0.2571], ["H", 1.0, 0.3333, 0.2571], ["O", 0.8499, 0.158, 0.6393], ["O", 0.4802, 0.9994, 0.6377], ["Pr", 0.478, 0.5122, 0.8189], ["Al", 0.6652, 0.5464, 0.7251], ["O", 0.3683, 0.3439, 0.7863], ["Pr", 0.969, 0.7997, 0.9317], ["O", 0.1945, 0.525, 0.805], ["O", 0.8287, 0.3526, 0.9143], ["Al", 0.3954, 0.0564, 0.9387], ["O", 0.9724, 0.492, 0.7678], ["O", 0.0014, 0.9519, 0.8306], ["O", 0.9796, 0.688, 0.822], ["Al", 0.656, 0.3201, 0.9237], ["O", 0.717, 0.064, 0.8832], ["Al", 0.3252, 0.9855, 0.6506], ["O", 0.0746, 0.2114, 0.7094], ["Al", 0.0279, 0.8275, 0.8477], ["O", 0.8466, 0.1733, 0.9601], ["Pr", 0.9506, 0.512, 0.8797], ["O", 0.6671, 0.479, 0.799], ["Pr", 0.2737, 0.8045, 0.8142], ["O", 0.3269, 0.0438, 0.8034], ["O", 0.3833, 0.8266, 0.894], ["O", 0.856, 0.4352, 0.7058], ["O", 0.1661, 0.8364, 0.64], ["O", 0.3049, 0.6597, 0.9635], ["O", 0.4997, 0.894, 0.8314], ["Al", 0.2644, 0.3052, 0.8648], ["O", 0.8359, 0.6613, 0.6367], ["O", 0.7374, 0.7629, 0.9126], ["O", 0.0037, 0.4879, 0.9621], ["O", 0.0436, 0.9095, 0.6999], ["Pr", 0.5614, 0.2631, 0.6879], ["O", 0.0193, 0.9174, 0.7656], ["Pr", 0.8358, 0.7362, 0.7906], ["Al", 0.6496, 0.8796, 0.8257], ["Al", 0.5933, 0.4131, 0.8711], ["O", 0.222, 0.5111, 0.7453], ["O", 0.4859, 0.5284, 0.9599], ["O", 0.6599, 0.1301, 0.6933], ["Al", 0.8392, 0.9953, 0.6493], ["O", 0.0135, 0.9929, 0.9593], ["Pr", 0.5096, 0.2408, 0.7766], ["O", 0.3284, 0.1362, 0.6368], ["O", 0.3178, 0.4901, 0.8638], ["O", 0.3907, 0.7307, 0.7067], ["Al", 0.9281, 0.5423, 0.7357], ["Al", 0.6409, 0.6647, 0.9433], ["O", 0.359, 0.1654, 0.9601], ["Al", 0.1576, 0.4541, 0.8402], ["Pr", 0.3368, 0.5144, 0.6646], ["Pr", 0.1658, 0.1151, 0.7971], ["O", 0.1766, 0.3216, 0.6398], ["O", 0.1609, 0.2812, 0.834], ["Al", 0.2326, 0.8437, 0.8934], ["Al", 0.7455, 0.7304, 0.8761], ["O", 0.1358, 0.1946, 0.8887], ["O", 0.457, 0.6472, 0.9151], ["Al", 0.3157, 0.6258, 0.8892], ["Pr", 0.1738, 0.1366, 0.6721], ["O", 0.7322, 0.8535, 0.8552], ["Al", 0.0979, 0.4373, 0.7734], ["Pr", 0.8372, 0.4227, 0.8117], ["O", 0.6279, 0.4426, 0.9074], ["Pr", 0.9138, 0.2753, 0.6865], ["Pr", 0.1792, 0.1779, 0.9357], ["Al", 0.8066, 0.1296, 0.7813], ["O", 0.6966, 0.3442, 0.8566], ["O", 0.7882, 0.0448, 0.8145], ["O", 0.9918, 0.2485, 0.7749], ["Pr", 0.5533, 0.0911, 0.8631], ["O", 0.5269, 0.5266, 0.6364], ["O", 0.6121, 0.744, 0.8], ["O", 0.8294, 0.6269, 0.7431], ["O", 0.5666, 0.3645, 0.7326], ["Pr", 0.555, 0.9093, 0.6743], ["O", 0.9707, 0.3596, 0.8468], ["Al", 0.2124, 0.6085, 0.7156], ["O", 0.0951, 0.6751, 0.7207], ["O", 0.7365, 0.9896, 0.7557], ["O", 0.5541, 0.6073, 0.7367], ["O", 0.8084, 0.9876, 0.6858], ["O", 0.9895, 0.9971, 0.6375], ["O", 0.6665, 0.3716, 0.6412], ["O", 0.421, 0.307, 0.8583], ["O", 0.2115, 0.3679, 0.9603], ["O", 0.6511, 0.8144, 0.9613], ["O", 0.7113, 0.2184, 0.7866], ["O", 0.7839, 0.652, 0.9606], ["Pr", 0.5954, 0.9107, 0.923], ["O", 0.3724, 0.336, 0.6883], ["Al", 0.8641, 0.3303, 0.9495], ["Pr", 0.3298, 0.3657, 0.7353], ["O", 0.679, 0.8617, 0.6368], ["O", 0.3399, 0.0196, 0.6874], ["O", 0.3635, 0.6972, 0.6384], ["O", 0.1861, 0.6115, 0.8608], ["O", 0.475, 0.9796, 0.9586], ["Pr", 0.5126, 0.7839, 0.7538], ["Al", 0.1492, 0.6351, 0.9442], ["Al", 0.6744, 0.5334, 0.6507], ["O", 0.0956, 0.6942, 0.9115], ["O", 0.1263, 0.7698, 0.9628], ["O", 0.6439, 0.5773, 0.8568], ["O", 0.1957, 0.5324, 0.9182], ["O", 0.1993, 0.8791, 0.8588], ["O", 0.9182, 0.7493, 0.8776], ["Al", 0.3352, 0.5392, 0.9435], ["O", 0.3369, 0.8312, 0.7654], ["O", 0.1361, 0.493, 0.6871], ["Pr", 0.9265, 0.0012, 0.7286], ["O", 0.7014, 0.327, 0.9604], ["Pr", 0.923, 0.1082, 0.8571], ["Pr", 0.9822, 0.7093, 0.6769], ["Pr", 0.2171, 0.9209, 0.7363], ["O", 0.5291, 0.1494, 0.9128], ["O", 0.2432, 0.9755, 0.9169], ["O", 0.2882, 0.1444, 0.7476], ["O", 0.7024, 0.5627, 0.6874]]}, "definitions": "The barrier for holes is the channel's valence edge less the insulator's, and that for electrons is the insulator's conduction edge less the channel's. By our own rule, the glass's valence edge passes over one filled level for every 20 anions, which in oxides usually puts it 0.2 to 0.7 eV under the highest, and with nitrogen can put it further. Its conduction edge passes over up to as many empty levels that are spread over fewer than ten atoms.", "run_times": ["r²SCAN and HSE06 on the channel's crystal in our DFT code (4 atoms): 11 s on 16 vCPUs (Intel Xeon).", "melt, quench and vibrations of the glass with PET-MAD, 6 runs (105 atoms): 2,364 to 2,852 s each on 4 vCPUs (AMD EPYC).", "r²SCAN relaxation of the glass in our DFT code, 6 runs (105 atoms): 169 to 544 s each on 16 vCPUs (AMD EPYC, Intel Xeon).", "levels of the glass in our DFT code, once with HSE06 and twice with dielectric-dependent PBE0, 6 runs (105 atoms): 219 to 388 s each on 16 vCPUs (AMD EPYC, Intel Xeon).", "melt and quench of the insulator on the channel with PET-MAD, 10 runs (287 atoms): 697 to 2,554 s each on 16 vCPUs (AMD EPYC, Intel Xeon).", "r²SCAN relaxation of the stack in our DFT code, 10 runs (377 atoms): 409 to 869 s each on 16 vCPUs (AMD EPYC)."]}